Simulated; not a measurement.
{"formula": "TaNbAl2", "space_group": "P4/mmm", "property": "orbital make-up of the electronic states", "method": {"name": "r²SCAN, with Löwdin's projections of the states", "program": "our DFT code", "known_error": "In our tests on 61 crystals, our DFT code and VASP agreed within 0.05 eV on a centre and 1 point on a share nine times in ten, but another choice of orbitals often changes a share by 10 to 60% of itself, and typically moves a centre by 0.1 eV, or by 0.3 for an early metal's d and 0.7 for a metal's p."}, "notes": ["Our DFT code projects the states on free atoms' orbitals, made orthogonal by Löwdin's method, and our own script averages over energy, so counts and shares are approximate.", "A shell's centre is the mean energy of the middle 80% of its filled states, over all its element's atoms, and its marks are the means around their 10% and 90% points. Its count includes its share of the bonds, so a formally empty shell has one too.", "Energies are from the Fermi level, and states are counted down to −17 eV. A shell may have gaps between its marks, so its centre is a mean and needn't be a level. Weight in a distant band can pull a mark far out, and the centre too.", "Densities of states are of both spins, and are converged to about 5%, except beside narrow peaks and in dips. Those at the Fermi level are averaged over about 0.1 eV, so beside a steep edge they take in its tail.", "The rest of the states lies in shells that aren't named, such as most elements' outer s, or in no orbital, as between the atoms. Most metals' empty p shells aren't projected on, so their neighbours' counts and shares take in part of that weight.", "These states are calculated without spin–orbit coupling, which would split Ta 5d."], "structure": {"cell": {"a": 3.992, "c": 4.173}, "sites": [["Ta", "1a", 0, 0, 0], ["Nb", "1c", 0.5, 0.5, 0], ["Al", "2e", 0, 0.5, 0.5]], "relaxed_in": "r²SCAN", "starting_structure": "a calculated one from the Alexandria database"}, "values": {"filled_shells": {"Ta 5d": {"electrons_per_atom": 4.1, "centre_eV": -2.41, "lower_mark_eV": -5.2, "upper_mark_eV": -0.6}, "Nb 4d": {"electrons_per_atom": 4.4, "centre_eV": -2.48, "lower_mark_eV": -5.2, "upper_mark_eV": -0.7}, "Al 3p": {"electrons_per_atom": 2.2, "centre_eV": -3.64, "lower_mark_eV": -7.2, "upper_mark_eV": -1.2}}, "states_at_the_fermi_level_per_eV_per_atom": 0.41, "mean_states_per_eV_per_atom_in_ranges_from_the_fermi_level": {"−1.5 to 0 eV": 0.54, "−0.3 to 0 eV": 0.37, "0 to 0.3 eV": 0.48, "0 to 1.5 eV": 0.61}, "shares_at_the_fermi_level_percent": {"Ta 5d": 39, "Nb 4d": 37, "Al 3p": 13, "the rest": 11}, "states_at_the_fermi_level_per_eV_per_atom_of_its_element": {"Ta 5d": 0.64, "Nb 4d": 0.61, "Al 3p": 0.11}}, "ground_state": {"method": "r²SCAN", "program": "our DFT code", "energy_above_hull_meV_per_atom": 75, "magnetic_order": "none"}, "notes_on_the_results": {"notes": ["Within 1.5 eV of the Fermi level the density of states, per eV and atom and averaged over about 0.1 eV, is highest (0.74) at +0.95 eV. Within 1.5 eV of the Fermi level it is lowest (0.35) at −0.10 eV."]}, "run_times": {"this_property": ["Our DFT code, r²SCAN single point with density of states (4 atoms, 9×9×9 k-mesh, 4,624-point k-mesh for the density of states): 9 s on 4 vCPUs (AMD EPYC)."]}}